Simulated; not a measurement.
{"formula": "HfZr5", "space_group": "P6/mmm", "property": "vacancy", "of": {"defect": "Zr vacancy", "site": ["Zr", "4h", "1/3", "2/3", 0.2486], "charge": 0}, "method": {"name": "r²SCAN supercell, relaxed in a fixed cell", "program": "dft", "known_error": "In 25 pure metals the vacancy's energy was 0.3 eV from the measured one on average and up to 1.1 eV off; no alloy or metallic compound was checked, and of magnetic compounds only two oxides, whose O vacancies were 0.3 and 0.9 eV too high."}, "notes": ["It is in a supercell of 48 atoms that repeats every 10.1 Å.", "An element's sites are numbered in the order in which the structure lists them.", "The values leave out spin–orbit coupling."], "caution": "Some of these results are doubtful; see the notes after them.", "values": {"formation_energy_with_its_atom_put_in_its_element_eV": 1.87, "the_same_with_no_atom_moved_eV": 2.44, "element_as": "ω-Zr (space group P6/mmm, lower in r²SCAN than its usual form)", "change_of_net_moment_muB": 0.0}, "structure": {"cell": {"a": 5.026, "c": 6.282}, "sites": [["Hf", "1a", 0, 0, 0], ["Zr", "1b", 0, 0, 0.5], ["Zr", "4h", "1/3", "2/3", 0.2486]], "relaxed_in": "r²SCAN", "starting_structure": "a calculated one from the Alexandria database"}, "ground_state": {"method": "r²SCAN", "program": "dft", "energy_above_hull_meV_per_atom": 1, "magnetic_order": "none"}, "notes_on_the_results": {"notes": ["Of the sites that DFT relaxed, the cheapest is Zr2. The energy with no atom moved is rough, since it adds the gain by relaxing as found on the relaxation's coarser k-points.", "Relaxing moves the nearest atoms: 8 Zr by 0.04 to 1.56 Å inwards; 3 Hf by 0.13 Å outwards. The distances that shorten by 0.4 Å or more, to under 3.6 Å, are 3 Zr–Zr from 4.26 to 3.15 Å.", "The final run's finer k-points raised the vacancy's energy by 0.08 eV, which is included. A learned potential (PET-OMat) gave DFT its first guess. It also pushed the atoms around this vacancy to look for other minima, and the lowest that it reached in that way led DFT to the form that counts. Such a search can miss a still lower one. Also relaxed: Zr2 from its first guess, 0.11 eV higher (its largest move is Zr's 0.62 Å). A further site was relaxed only with that potential, which puts Zr1 higher, though it can misrank them.", "The crystal lies above a mixture that has elemental Zr, so Zr's chemical potential in it may be above the element's, which would raise the energy by as much."]}, "run_times": {"this_property": ["The learned potential PET-OMat, relaxations of a supercell with a vacancy (47 atoms, 2 defect positions): 30 s on 16 vCPUs (AMD EPYC).", "r²SCAN relaxation in a fixed cell, 4 runs (3×3×3 k-mesh): from 48 s (48 atoms, 5 steps) to 74 s (47 atoms, 10 steps) on 16 vCPUs (AMD EPYC), summing to 4.1 min.", "r²SCAN single point, 9 runs (47 atoms): from 27 s (3×3×3 k-mesh) to 1.9 min (3×3×3 k-mesh, spin-polarised) on 16 vCPUs (AMD EPYC), summing to 13 min.", "r²SCAN single point, 2 runs (6 atoms): 13 s (6×6×6 k-mesh) and 27 s (1,440 k-points) on 4 vCPUs (Intel Xeon).", "Together these used 4.8 vCPU-hours.", "Its runs, timed or not, include those on the perfect crystal, but not any shared ones behind its element's energy."]}}